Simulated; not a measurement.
{"formula": "Sr2InGa2", "space_group": "P4/mbm", "property": "relaxed structure and formation energy", "method": {"name": "r²SCAN", "program": "dft", "known_error": "On alloys and other crystals with few anions or none in our tests, it missed measured formation enthalpies by 0.05 eV per atom and volumes by 1.5% on average. Its competing phases and elements may have used any of our builds. Put on one zero, their energies agreed within 0.13 meV per atom in nine of ten, but about one magnetic run in fifty ended in another state."}, "notes": ["A learned potential took the relaxation's first steps, and DFT finished it. No distortion of lower symmetry was looked for, except any that an order of spins or orbitals brings, so the crystal may be unstable against one.", "The hull is built from a list of measured and predicted phases of these elements, in the same method. Most of those were relaxed by a learned potential and then loosely by DFT, which in a few left the potential's cell as it was.", "The states at the Fermi level are averaged over about 0.1 eV.", "The formation energy is relative to fcc Sr (ferromagnetic in r²SCAN, unlike the real metal; the moments lower that metal by about 8 meV per Sr atom), tetragonal In and α-Ga.", "Our list of phases has no other structure of this formula, so none was compared."], "values": {"formation_energy_eV_per_atom": -0.449, "energy_above_hull_meV_per_atom": 138, "cohesive_energy_eV_per_atom": 2.78, "band_gap_eV": 0.0, "states_at_fermi_level_per_eV_per_atom": 0.75, "unenhanced_sommerfeld_coefficient_mJ_per_K2_per_mol_of_atoms": 1.77, "density_g_per_cm3": 5.05, "volume_Å3_per_atom": 28.25, "magnetic_order": "none", "dimensions_of_bonding": 3, "is_polar": false, "nearest_neighbours_Å": {"Ga–Ga": 2.55, "In–Ga": 2.99, "Sr–Ga": 3.27}, "neighbours": {"Sr": "6 Ga (2 at 3.27 and 4 at 3.41 Å), 4 In at 3.72 Å and 5 Sr (1 at 3.87 and 4 at 3.90 Å)", "In": "4 Ga at 2.99 Å and 8 Sr at 3.72 Å [cuboctahedron]", "Ga": "1 Ga at 2.55 Å, 2 In at 2.99 Å and 6 Sr (2 at 3.27 and 4 at 3.41 Å)"}, "lowest_mixture_of_other_formulas": [{"formula": "SrGa2", "space_group": "P6/mmm", "share_of_atoms": 0.6, "formation_energy_eV_per_atom": -0.602, "structure_is_from": "the Materials Project"}, {"formula": "SrIn", "space_group": "Fdd2", "share_of_atoms": 0.4, "formation_energy_eV_per_atom": -0.564, "structure_is_from": "the Materials Project"}], "energy_above_that_mixture_meV_per_atom": 138}, "structure": {"cell": {"a": 7.516, "c": 5.001}, "sites": [["Sr", "4g", 0.1818, 0.6818, 0], ["In", "2b", 0, 0, 0.5], ["Ga", "4h", 0.3799, 0.8799, 0.5]], "relaxed_in": "r²SCAN", "before_relaxation": {"source": "a calculated one from the Alexandria database", "space_group": "P4/mbm", "cell": {"a": 7.693, "c": 4.915}, "sites": [["Sr", "4g", 0.1808, 0.6808, 0], ["In", "2b", 0, 0, 0.5], ["Ga", "4h", 0.3806, 0.8806, 0.5]]}}, "notes_on_the_results": {"notes": ["No lower state came from starting with parallel or opposed spins."]}, "run_times": {"relaxation_and_ground_state": ["The learned potential PET-MAD, first guess at the structure, which DFT may not use (10 atoms): 17 s on 4 vCPUs (Intel Xeon).", "r²SCAN single point, 6 runs (10 atoms): from 14 s (175 k-points, light settings) to 48 s (175 k-points, spin-polarised, light settings) on 4 vCPUs (Intel Xeon), summing to 2.6 min.", "r²SCAN single point, 5 runs (spin-polarised, light settings): from 12 s to 24 s (both of those: 20 atoms, 64 k-points) on 16 vCPUs (Intel Xeon), summing to 85 s.", "r²SCAN relaxation (10 atoms, 128 k-points, 6 steps): 16 s on 16 vCPUs (Intel Xeon).", "r²SCAN single point with band energies (10 atoms, 160 k-points, bands at 108 k-points): 12 s on 16 vCPUs (Intel Xeon).", "Together these used 42 vCPU-minutes."]}}